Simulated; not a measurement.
{"formula": "Y2MgRhO6", "space_group": "P2_1/c", "property": "refractive index and optical absorption", "method": {"name": "r²SCAN by independent particles, moved to HSE06's gap, without excitons, local fields, phonons or spin–orbit coupling", "program": "dft", "known_error": "We have no test on magnets, and in our tests on 54 other crystals with direct gaps over 1.2 eV, it missed the refractive index measured below the gap by 3% on average."}, "notes": ["The onsets share the error of HSE06's gap. In our one test on a magnet of a 4d or 5d metal HSE06's gap was about 2 eV wider than the measured one, and in 44 magnetic insulators of 3d metals it missed by 0.7 eV on average.", "The remaining notes are on the crystal's structure and ground state.", "r²SCAN can choose the wrong magnetic order, or give one to a crystal that really has none."], "caution": "Some of these results are doubtful; see the notes after them.", "values": {"refractive_index_at_long_wavelengths": 2.57, "electronic_permittivity": 6.61, "refractive_index_at_589_nm": 1.43, "refractive_index_at_589_nm_by_polarisation": {"along c": 0.52, "along b": 0.98, "perpendicular to the bc plane": 2.81}, "birefringence_at_long_wavelengths": 0.36, "birefringence_at_589_nm": 2.286, "abbe_number": null, "onset_of_direct_absorption_at_1_per_μm_eV": 1.66, "onset_above_band_gap_eV": 0.0, "onset_of_direct_absorption_at_10_per_μm_eV": 1.7, "direct_absorption_at_589_nm_per_μm": 32, "efficiency_of_an_ideal_solar_cell_0.5_μm_thick_by_direct_absorption_percent": 27.0}, "structure": {"cell": {"a": 5.295, "b": 5.64, "c": 9.279, "beta": 125.14}, "sites": [["Y", "4e", 0.2703, 0.0728, 0.7474], ["Mg", "2a", 0, 0, 0], ["Rh", "2d", 0.5, 0, 0.5], ["O", "4e", 0.1378, 0.0404, 0.2537], ["O", "4e", 0.2491, 0.6952, 0.0597], ["O", "4e", 0.3773, 0.2015, 0.0598]], "relaxed_in": "r²SCAN", "starting_structure": "a calculated one from the Open Quantum Materials Database"}, "ground_state": {"method": "r²SCAN", "program": "dft", "energy_above_hull_meV_per_atom": 20, "magnetic_order": "antiferromagnetic"}, "notes_on_the_results": {"notes": ["Every transition is moved up by 1.40 eV, which makes the least direct gap 1.66 eV, as in HSE06. That is also its band gap.", "The transition across r²SCAN's least direct gap is weak: its Kane energy 2|p|²/m is 0.02 eV, as a mean over polarisations. Several states lie at each end, and the Kane energy is summed over those at one end. No transition at that point up to 3.0 eV higher has a mean Kane energy of 1 eV. But absorption is strong just above that gap, so the transition across the least direct gap doesn't describe the edge.", "The polarisations' onsets lie close together: their spread, from where one reaches 1 per μm to where all do, is 0.03 eV.", "Up to 9 eV, the mean ε₂, smoothed, has 5 peaks, of which the lowest in energy and the most prominent are 14 at 1.8 eV, 1.5 at 2.6 eV, 3.1 at 3.5 eV and 6.4 at 6.4 eV.", "Light of 589 nm lies above the direct gap, so the index there is the real part of a complex one, which we haven't tested and which can change fast with the wavelength. The mean index doesn't rise from 656 nm to 486, where it is 3.12 and 2.10, so it has no Abbe number.", "The mean indices, the absorption, its onsets and the efficiency are from n and k averaged over the three principal polarisations, whose permittivities are the eigenvalues of the complex tensor. The electronic permittivity is the mean of those eigenvalues in the static limit, and so needn't be the mean index squared. At 589 nm the three polarisations have indices of 0.53, 0.98 and 2.79, and coefficients 4πk/λ of 38, 43 and 14 per μm. The principal polarisations aren't all linear here, so their indices differ from those of linear ones, which give the birefringence. Where the polarisations differ much, a real film or powder can be far from their mean, depending on its grains' size and orientation. For the first polarisation, ε₁ is negative, and a flat face would reflect 62% of the light, so the coefficient says how fast light dies away inside the crystal, and not how much of a beam is absorbed. Strong transitions at lower photon energies push at least one polarisation's ε₁ near or below zero there. Local fields and those transitions' lifetimes would move and weaken that resonance, so the values at this wavelength are only rough.", "Sunlight (AM1.5G) offers 23.7 mA/cm² above the band gap of 1.66 eV, of which a film 500 nm thick on a mirror, with no reflection at its front, absorbs 21.6. With only the radiative loss of a perfect absorber with that gap, a film's efficiency would be 27.0%. That is as uncertain as the absorption near the edge.", "The shift exceeds the gap that it corrects, so the strength of the absorption near the edge is uncertain. Where that absorption is strong, the index is uncertain too, even at long wavelengths. In a magnet one shift for all transitions is crude, and those within an ion's own shell, which colour many such crystals, are missing.", "HSE06 can hold up moments and open a false gap in a compound of a 4d or 5d metal that is really a metal, as many ruthenates and molybdates are.", "The remaining notes are on the crystal's structure and ground state.", "Without a U, the gap in r²SCAN of a compound with moments on an open d shell can be several times too narrow.", "The ground state leaves out spin–orbit coupling, which is strong on Rh, and can change or remove the moments, and with them the order and any gap."]}, "run_times": {"this_property": ["HSE06 single point with band energies (40 atoms, 16 k-points, bands at 2 k-points, spin-polarised): 2.4 min on 16 vCPUs (AMD EPYC).", "r²SCAN single point with independent-particle optics, 2 runs (40 atoms, 210 k-points, spin-polarised): 2.1 min (1 k-point for the optics, 105 empty bands) and 90 min (165 empty bands) on 16 vCPUs (AMD EPYC).", "Together these used 25 vCPU-hours."]}}